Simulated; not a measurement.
{"formula": "Cu(HSeO3)2·2H2O", "space_group": "P2_1/c", "property": "electric field gradients and quadrupole couplings", "method": {"name": "r²SCAN+U+rVV10 (U = 3 eV on Cu)", "program": "dft", "known_error": "In our tests on 74 crystals, none a known magnet or with a U, 83 quadrupole couplings lay typically 10% from the measured ones, but small ones can be far off, and in four salts with nearly degenerate d orbitals Fe's Mössbauer splittings were mostly 1.6 to 3 times too large."}, "notes": ["The gradients are for atoms at rest. Vzz is the tensor's principal value of largest size. A coupling is the size of eQVzz/h, for the isotope's tabulated quadrupole moment Q (Stone, IAEA, INDC(NDS)-0833, 2021). A site's number counts its element's sites in the structure's order.", "The gradients are those of the magnetic state, whose order, uneven filling of the orbitals or slight distortion can give a site a gradient or an asymmetry that the structure's symmetry forbids. Where it makes a site's atoms differ, the largest is given. An NQR line leaves out the hyperfine field of that order, which would split it.", "Our tests had no ²H. Where water or a CH₃, NH₃ or NH₄ group turns, a measured coupling is an average, and can be far smaller.", "The remaining notes are on the crystal's structure and ground state.", "In our tests on ten oxides and oxychlorides of divalent Cu, the gap in r²SCAN with a U missed measured ones by 0.4 eV on average, and was from 1.0 too narrow to 0.4 too wide.", "r²SCAN+U+rVV10 can choose the wrong magnetic order, or give one to a crystal that really has none."], "caution": "Some of these results are doubtful; see the notes after them.", "structure": {"cell": {"a": 6.177, "b": 6.081, "c": 9.073, "beta": 91.03}, "sites": [["Cu", "2a", 0, 0, 0], ["H", "4e", 0.2266, 0.0428, 0.4652], ["H", "4e", 0.3512, 0.2016, 0.5724], ["H", "4e", 0.4107, 0.2289, 0.8377], ["Se", "4e", 0.2395, 0.7275, 0.242], ["O", "4e", 0.1051, 0.5383, 0.7004], ["O", "4e", 0.2098, 0.7231, 0.4269], ["O", "4e", 0.2728, 0.1952, 0.4777], ["O", "4e", 0.5092, 0.6668, 0.7488]], "relaxed_in": "r²SCAN+U+rVV10 (U = 3 eV on Cu)", "starting_structure": "a calculated one from the Materials Project"}, "values": {"sites": {"Cu": {"Vzz_1e21_V_per_m2": -17.7, "asymmetry": 0.12, "Vzz_axis": "at 88° to its shortest bond (to O)", "isotope": "63Cu", "quadrupole_coupling_size_MHz": 94.2, "highest_NQR_line_MHz": 47.2}, "H1": {"Vzz_1e21_V_per_m2": 3.7, "asymmetry": 0.11, "isotope": "2H", "quadrupole_coupling_size_MHz": 0.256, "highest_NQR_line_MHz": 0.199}, "H2": {"Vzz_1e21_V_per_m2": 3.48, "asymmetry": 0.12, "isotope": "2H", "quadrupole_coupling_size_MHz": 0.241, "highest_NQR_line_MHz": 0.188}, "H3": {"Vzz_1e21_V_per_m2": 2.47, "asymmetry": 0.18, "isotope": "2H", "quadrupole_coupling_size_MHz": 0.171, "highest_NQR_line_MHz": 0.136}, "Se": {"Vzz_1e21_V_per_m2": -35.9, "asymmetry": 0.3}, "O1": {"Vzz_1e21_V_per_m2": 13.5, "asymmetry": 0.35, "isotope": "17O", "quadrupole_coupling_size_MHz": 8.34, "highest_NQR_line_MHz": 2.44}, "O2": {"Vzz_1e21_V_per_m2": 14.4, "asymmetry": 0.42, "isotope": "17O", "quadrupole_coupling_size_MHz": 8.94, "highest_NQR_line_MHz": 2.6}, "O3": {"Vzz_1e21_V_per_m2": -13.0, "asymmetry": 0.83, "isotope": "17O", "quadrupole_coupling_size_MHz": 8.07, "highest_NQR_line_MHz": 2.2}, "O4": {"Vzz_1e21_V_per_m2": -13.1, "asymmetry": 0.86, "isotope": "17O", "quadrupole_coupling_size_MHz": 8.13, "highest_NQR_line_MHz": 2.2}}}, "ground_state": {"method": "r²SCAN+U+rVV10", "program": "dft", "energy_above_hull_meV_per_atom": 0, "magnetic_order": "antiferromagnetic"}, "notes_on_the_results": {"notes": ["Among the atoms of Cu, Vzz lies along 2 different directions.", "By Löwdin's projections, Cu's d orbitals hold 9.24 electrons, and dxy + dx²−y² − (dxz + dyz)/2 − dz² is −0.69, with z along the axis of Vzz. These counts move charge from anions to cations, so they compare only between sites with like neighbours, and to about 0.03 electron. A positive imbalance makes Vzz more positive, but uneven p orbitals, which aren't counted, often outweigh it.", "Where the asymmetry is near 1, Vzz's sign and axis say little.", "The remaining notes are on the crystal's structure and ground state.", "The electrons with a U may settle in several states, and this is the lowest that a search found in this cell."]}, "run_times": {"this_property": ["r²SCAN+U+rVV10 single point with electric field gradients (34 atoms, 120 k-points, spin-polarised): 2.3 min on 16 vCPUs (Intel Xeon).", "r²SCAN+U+rVV10 single point (34 atoms, 120 k-points, spin-polarised): 82 s on 16 vCPUs (AMD EPYC).", "Together these used 59 vCPU-minutes."]}}